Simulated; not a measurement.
{"property": "core-level binding energies and their shifts (XPS)", "surface": "amorphous Al₂O₃ with 7.2 OH per nm²", "species": "APTES ((3-aminopropyl)triethoxysilane), adsorbed whole. Its N is bonded to 1 Al of the surface. It accepts 1 hydrogen bond.", "structure_from": "r²SCAN+rVV10 in our DFT code relaxed it, after a search with a learned potential. It's the lowest structure found in which the adsorbate stays whole, and its reactions, which may lead lower, weren't searched for. In that functional it lies at -2.34 eV from the clean slab and the free adsorbate.", "series": ["Core levels after adsorption of APTES on hydroxylated amorphous oxides, changing the oxide"], "slab": "The slab was cut from a glass that the learned potential PET-MAD-S 1.6 quenched from the melt, and that r²SCAN+rVV10 relaxed to zero stress. Its lower part is held, and carries three split water molecules. That potential placed the water, and annealed the slab, and r²SCAN+rVV10 then chose among several forms. The cell holds 2 copies of that patch, and the counts and areas in its description are for one. Here its cell has 72 Al, 125 O, 51 H, N, 9 C and Si in all, on 2.22 nm², which makes 0.45 of the added species per nm². This is one patch of 1.1 nm² of one glass, whose sites differ from each other and from other patches'. The clean face is metastable, as a rearranged form of a slab of 111 atoms lies about 1.0 eV lower in r²SCAN+rVV10.", "definition": "A binding energy is the energy that takes one electron out of that atom's core shell, with the other electrons relaxed and the nuclei held, as in the main line of an X-ray photoelectron spectrum (XPS). It counts from the clean face's vacuum level, with the substrate's own lines held where they are on the clean face, as spectra are aligned in practice. A measured spectrum counts from the sample's Fermi level, and so lies several eV lower, so it's the distances between the lines here, the substrate's included, that compare with one. A shift is this line less the other, so that a positive one is a higher binding energy. Its initial-state part is the change in the depth of the shell's Kohn–Sham level without a hole, and its final-state part is the rest, which is negative where the hole is better screened. Satellites, multiplets and vibrations are left out.", "method": "Plane-wave PAW DFT in VASP 6.6.1, in r²SCAN, HSE06 and PBEsol, all on that one structure, with a cutoff of 450 eV, real-space projectors, Gaussian smearing of 0.05 eV, the Γ point, and the Coulomb kernel cut off across the vacuum. The PAW files are Al_GW, O, H, N_GW, C and Si_GW. Each energy is the difference of two self-consistent total energies, with and without the hole (ΔSCF). The hole is spherical and has no spin, and the rest of the core is frozen. The runs have no spin. The electron leaves the slab. Our own classical correction turns the thin slab, with a hole in every cell, into a thick solid with one hole. It treats the hole as a charge in a layered dielectric (after Komsa and Pasquarello, Phys. Rev. Lett. 110, 095505, 2013), whose permittivity is the slab's own answer to a field in r²SCAN. With a hole the bands' fillings are held, with few or no empty bands, so VASP's warnings of too few bands and of their order are expected. The energy is minimised until a step gains under 3 meV, or for at most 16 steps (twice, if those still gain over 30), in PBEsol from the ground state's orbitals, and then in each other functional from the last one's. That aims at the state which grows out of the ground state, though where the hole pulls an empty level down, electrons can drift into it. Charges are Bader's, from critic2, and count the hole's own. They're only a rough guide to a shift, since a hole makes its atom's basin swell, and the border between two atoms of one element moves easily. So a species' gain of Bader electrons overstates what the hole draws from the slab, most of all where its atom is bonded to the surface. A bond here is a distance within about 0.4 Å of the sum of two covalent radii.", "scale": "The calculation gives only differences, so each functional is made to match one measured line of each element, which no shift depends on: Si 2p3/2 at 107.1 eV in SiH4 gas (our estimate from the 107.3 eV that Ozaki et al., 2016 give for Si 2p, which we take for the doublet's centre); N 1s at 405.52 eV in NH3 gas (as given by Jana and Herbert, 2023); O 1s at 539.9 eV in H2O gas (as given by Ozaki et al., 2016); C 1s at 290.84 eV in CH4 gas (as given by Wang and Chong, 2025); Al 2p3/2 at 72.7 eV from the Fermi level in aluminium (as given by Preobrajenski et al., 2021), with HSE06 made to match r²SCAN on AlCl3 gas instead. ", "known_errors": "Our lab check was on OH, water and small molecules on oxides, half of them on TiO₂. r²SCAN missed 14 measured shifts between two lines of one element in one sample by 0.30 eV on average, or 11% of their mean size (HSE06 by 0.31 eV and PBEsol by 0.29 eV), and by 1.1 at most, and had the right sign in 14 of the 14 of 0.2 eV or more. It missed 4 distances between lines of unlike elements by 0.34 eV on average, or 0.16% (HSE06 by 0.26 eV and PBEsol by 0.53 eV), and by 0.5 at most. That met our own marks. It had no case like this one, with such a species on this sort of substrate, so these values' errors may be larger. The scale of Al is set in a metallic crystal, and carries over to other materials less well. On such scales r²SCAN's binding energies of gases were off from measurements by -0.1 to +0.1 eV for Sn, -1.2 to -0.3 eV for Ti, -1.1 to -0.3 eV for Cr, +0.3 to +0.4 eV for Fe and +0.2 to +0.9 eV for Co (at most 0.3%), and no other element was tested. A distance between such a line and another element's has that error too, and shifts between like compounds should be surer. On the molecules by which we chose the PAW files, r²SCAN's shifts differed on average from those of all-electron PySCF, whose whole core relaxes, by 0.18 eV for Si (7%; 6 molecules; 0.11 eV in the final-state part alone), 0.04 eV for N (1%; 8 molecules; 0.02 eV in the final-state part alone), 0.03 eV for O (2%; 8 molecules; 0.05 eV in the final-state part alone), 0.05 eV for C (1%; 10 molecules; 0.03 eV in the final-state part alone) and 0.15 eV for Al (6%; 6 molecules; 0.09 eV in the final-state part alone). In tests on a few insulators and semiconductors, a line moved by 0.03 eV on average and 0.16 at most with the holes twice as far apart, at the same coverage (21 holes, in PBEsol); by 0.03 eV on average and 0.10 at most with a thicker slab (9 holes, in PBEsol); by 0.01 eV on average and 0.08 at most with a finer k-mesh (15 holes, in PBEsol); by 0.03 eV on average and 0.13 at most with a cutoff of 600 eV and exact projectors (9 holes, in r²SCAN). Between our thin slabs of one compound, the distance of the substrate's own lines from each other varies by up to about 0.4 eV (0.7 in SrTiO₃). No shift of a surface species from a free molecule was checked against measurements, and such a one also has the error of the face's vacuum level. The lines are for this coverage, and include the field of the species in the other cells. In three PBEsol tests outside metals, a quarter of the coverage moved a line by 0.14 to 0.37 eV, or 14 to 27% of the species' change to the vacuum level. A line also depends on its structure: bonds 0.02 Å shorter moved one molecule's Hf 4f by 0.22 eV.", "substrate": {"about": "Its own lines are of a hole on one atom near the clean slab's middle, which is only 5 Å under its outermost atoms, moved by their initial-state shifts to the mean of that element's atoms there.", "binding_energy_eV": {"Al 2p3/2": {"r²SCAN": 79.2, "HSE06": 79.16, "PBEsol": 78.93}, "O 1s": {"r²SCAN": 536.03, "HSE06": 535.99, "PBEsol": 536.04}}, "standard_deviation_of_those_atoms'_levels_in_r²SCAN_eV": {"Al": 0.38, "O": 0.44}, "electronic_permittivity_in_the_slab's_middle_in_r²SCAN": 2.8, "change_of_the_vacuum_level_from_the_clean_face's_in_r²SCAN_eV": -0.53}, "lines": [{"line": "Si 2p3/2", "atom": "Si1", "which_is": "Si in APTES, bonded to 3 O and C", "atoms_like_it_with_itself": 1, "bond_lengths_ang": {"O": [1.62, 1.63, 1.66], "C": [1.86]}, "height_over_the_clean_face's_outermost_heavy_atom_ang": 1.9, "binding_energy_eV": {"r²SCAN": 107.14, "HSE06": 107.19, "PBEsol": 107.0}, "shifts": [{"from": "free APTES's Si bonded to 3 O and C", "eV": {"r²SCAN": 0.3, "HSE06": 0.32, "PBEsol": 0.26}, "initial-state_part_in_r²SCAN_eV": 0.94, "final-state_part_in_r²SCAN_eV": -0.64}], "in_r²SCAN": {"bader_charge_without_and_with_the_hole_e": [3.08, 2.9], "species'_gain_of_bader_electrons_with_the_hole": 0.08, "correction_for_the_hole's_images_already_included_eV": 1.98}}, {"line": "N 1s", "atom": "N2", "which_is": "N in APTES, bonded to 2 H and C, and to Al of the surface", "atoms_like_it_with_itself": 1, "bond_lengths_ang": {"H": [1.02, 1.02], "C": [1.48], "surface Al": [2.01]}, "hydrogen_bonds": ["donated to O, 2.07 Å from the H"], "height_over_the_clean_face's_outermost_heavy_atom_ang": 0.1, "binding_energy_eV": {"r²SCAN": 405.23, "HSE06": 405.3, "PBEsol": 405.19}, "shifts": [{"from": "free APTES's N bonded to 2 H and C", "eV": {"r²SCAN": 0.67, "HSE06": 0.73, "PBEsol": 0.59}, "initial-state_part_in_r²SCAN_eV": 1.76, "final-state_part_in_r²SCAN_eV": -1.09}], "in_r²SCAN": {"bader_charge_without_and_with_the_hole_e": [-1.32, -1.3], "species'_gain_of_bader_electrons_with_the_hole": 0.12, "correction_for_the_hole's_images_already_included_eV": 1.84}}, {"line": "O 1s", "atom": "O3", "which_is": "O in APTES, bonded to C and Si", "atoms_like_it_with_itself": 2, "bond_lengths_ang": {"C": [1.43], "Si": [1.62]}, "height_over_the_clean_face's_outermost_heavy_atom_ang": 2.1, "binding_energy_eV": {"r²SCAN": 537.31, "HSE06": 537.29, "PBEsol": 537.37}, "shifts": [{"from": "the substrate's own line", "eV": {"r²SCAN": 1.28, "HSE06": 1.3, "PBEsol": 1.33}, "initial-state_part_in_r²SCAN_eV": 0.77, "final-state_part_in_r²SCAN_eV": 0.51}, {"from": "free APTES's O bonded to C and Si", "eV": {"r²SCAN": 0.0, "HSE06": 0.01, "PBEsol": -0.04}, "initial-state_part_in_r²SCAN_eV": 0.69, "final-state_part_in_r²SCAN_eV": -0.69}], "in_r²SCAN": {"bader_charge_without_and_with_the_hole_e": [-1.41, -0.79], "species'_gain_of_bader_electrons_with_the_hole": 0.07, "range_of_the_like_atoms'_initial-state_shifts_from_this_one_eV": [0.0, 0.14], "correction_for_the_hole's_images_already_included_eV": 1.97}}, {"line": "O 1s", "atom": "O4", "which_is": "O in APTES, bonded to C and Si", "atoms_like_it_with_itself": 1, "bond_lengths_ang": {"C": [1.45], "Si": [1.66]}, "hydrogen_bonds": ["accepted from O, 1.94 Å from the H", "accepted from N, 2.07 Å from the H"], "height_over_the_clean_face's_outermost_heavy_atom_ang": 1.3, "binding_energy_eV": {"r²SCAN": 537.66, "HSE06": 537.64, "PBEsol": 537.74}, "shifts": [{"from": "the substrate's own line", "eV": {"r²SCAN": 1.63, "HSE06": 1.65, "PBEsol": 1.7}, "initial-state_part_in_r²SCAN_eV": 1.28, "final-state_part_in_r²SCAN_eV": 0.35}, {"from": "free APTES's O bonded to C and Si", "eV": {"r²SCAN": 0.35, "HSE06": 0.36, "PBEsol": 0.33}, "initial-state_part_in_r²SCAN_eV": 1.19, "final-state_part_in_r²SCAN_eV": -0.84}], "in_r²SCAN": {"bader_charge_without_and_with_the_hole_e": [-1.39, -0.8], "species'_gain_of_bader_electrons_with_the_hole": 0.08, "correction_for_the_hole's_images_already_included_eV": 1.96}}, {"line": "C 1s", "atom": "C5", "which_is": "C in APTES, bonded to 2 H, C and Si", "atoms_like_it_with_itself": 1, "bond_lengths_ang": {"H": [1.1, 1.1], "C": [1.54], "Si": [1.86]}, "height_over_the_clean_face's_outermost_heavy_atom_ang": 0.6, "binding_energy_eV": {"r²SCAN": 289.52, "HSE06": 289.58, "PBEsol": 289.57}, "shifts": [{"from": "free APTES's C bonded to 2 H, C and Si", "eV": {"r²SCAN": 0.06, "HSE06": 0.07, "PBEsol": 0.0}, "initial-state_part_in_r²SCAN_eV": 0.83, "final-state_part_in_r²SCAN_eV": -0.77}], "in_r²SCAN": {"bader_charge_without_and_with_the_hole_e": [-0.73, -1.39], "species'_gain_of_bader_electrons_with_the_hole": 0.08, "correction_for_the_hole's_images_already_included_eV": 1.9}}, {"line": "C 1s", "atom": "C6", "which_is": "C in APTES, bonded to 2 H, N and C", "atoms_like_it_with_itself": 1, "bond_lengths_ang": {"H": [1.09, 1.09], "N": [1.48], "C": [1.52]}, "height_over_the_clean_face's_outermost_heavy_atom_ang": 1.0, "binding_energy_eV": {"r²SCAN": 291.24, "HSE06": 291.3, "PBEsol": 291.2}, "shifts": [{"from": "free APTES's C bonded to 2 H, N and C", "eV": {"r²SCAN": 0.3, "HSE06": 0.33, "PBEsol": 0.23}, "initial-state_part_in_r²SCAN_eV": 1.09, "final-state_part_in_r²SCAN_eV": -0.79}], "in_r²SCAN": {"bader_charge_without_and_with_the_hole_e": [0.28, -0.77], "species'_gain_of_bader_electrons_with_the_hole": 0.1, "correction_for_the_hole's_images_already_included_eV": 1.89}}, {"line": "C 1s", "atom": "C7", "which_is": "C in APTES, bonded to 2 H, O and C", "atoms_like_it_with_itself": 3, "bond_lengths_ang": {"H": [1.09, 1.09], "O": [1.45], "C": [1.51]}, "height_over_the_clean_face's_outermost_heavy_atom_ang": 2.2, "binding_energy_eV": {"r²SCAN": 291.79, "HSE06": 291.84, "PBEsol": 291.73}, "shifts": [{"from": "free APTES's C bonded to 2 H, O and C", "eV": {"r²SCAN": -0.09, "HSE06": -0.07, "PBEsol": -0.14}, "initial-state_part_in_r²SCAN_eV": 0.57, "final-state_part_in_r²SCAN_eV": -0.66}], "in_r²SCAN": {"bader_charge_without_and_with_the_hole_e": [0.46, -0.6], "species'_gain_of_bader_electrons_with_the_hole": 0.07, "range_of_the_like_atoms'_initial-state_shifts_from_this_one_eV": [-0.19, 0.16], "correction_for_the_hole's_images_already_included_eV": 1.99}}, {"line": "C 1s", "atom": "C8", "which_is": "C in APTES, bonded to 3 H and C", "atoms_like_it_with_itself": 3, "bond_lengths_ang": {"H": [1.09, 1.09, 1.09], "C": [1.51]}, "height_over_the_clean_face's_outermost_heavy_atom_ang": 2.4, "binding_energy_eV": {"r²SCAN": 290.35, "HSE06": 290.37, "PBEsol": 290.31}, "shifts": [{"from": "free APTES's C bonded to 3 H and C", "eV": {"r²SCAN": 0.02, "HSE06": 0.03, "PBEsol": -0.04}, "initial-state_part_in_r²SCAN_eV": 0.66, "final-state_part_in_r²SCAN_eV": -0.64}], "in_r²SCAN": {"bader_charge_without_and_with_the_hole_e": [0.03, -1.12], "species'_gain_of_bader_electrons_with_the_hole": 0.06, "range_of_the_like_atoms'_initial-state_shifts_from_this_one_eV": [-0.33, 0.21], "correction_for_the_hole's_images_already_included_eV": 2.01}}, {"line": "C 1s", "atom": "C9", "which_is": "C in APTES, bonded to 2 H and 2 C", "atoms_like_it_with_itself": 1, "bond_lengths_ang": {"H": [1.09, 1.09], "C": [1.52, 1.54]}, "height_over_the_clean_face's_outermost_heavy_atom_ang": 0.7, "binding_energy_eV": {"r²SCAN": 290.26, "HSE06": 290.31, "PBEsol": 290.26}, "shifts": [{"from": "free APTES's C bonded to 2 H and 2 C", "eV": {"r²SCAN": 0.08, "HSE06": 0.09, "PBEsol": 0.01}, "initial-state_part_in_r²SCAN_eV": 0.87, "final-state_part_in_r²SCAN_eV": -0.79}], "in_r²SCAN": {"bader_charge_without_and_with_the_hole_e": [0.03, -1.07], "species'_gain_of_bader_electrons_with_the_hole": 0.08, "correction_for_the_hole's_images_already_included_eV": 1.89}}, {"line": "Al 2p3/2", "atom": "Al10", "which_is": "surface Al bonded to 5 O, and to N of the species", "atoms_like_it_with_itself": 1, "bond_lengths_ang": {"O": [1.83, 1.89, 1.9, 1.95, 2.16], "species N": [2.01]}, "height_over_the_clean_face's_outermost_heavy_atom_ang": -1.9, "binding_energy_eV": {"r²SCAN": 79.59, "HSE06": 79.55, "PBEsol": 79.3}, "shifts": [{"from": "the substrate's own line", "eV": {"r²SCAN": 0.39, "HSE06": 0.4, "PBEsol": 0.37}, "initial-state_part_in_r²SCAN_eV": 0.34, "final-state_part_in_r²SCAN_eV": 0.05}], "in_r²SCAN": {"bader_charge_without_and_with_the_hole_e": [2.51, 2.93], "correction_for_the_hole's_images_already_included_eV": 1.71}}], "agreement_of_the_functionals": {"shifts_whose_sign_they_agree_on": 7, "shifts_whose_sign_they_disagree_on": 0, "other_shifts_within_0.1_eV_of_zero_in_one_or_more": 5, "their_mean_span": "0.07 eV, or 16% of the shifts' mean size"}, "clean_face's_top_atoms'_binding_energies_in_r²SCAN_eV": ["O bonded to H and 2 Al, 1.3 Å deep: 537.32", "O bonded to H and 2 Al, 2.4 Å deep: 537.54", "Al bonded to 5 O, 1.4 Å deep: 79.40", "Al bonded to 5 O, 3.2 Å deep: 79.84", "O bonded to H and Al, 0.0 Å deep: 536.31", "O bonded to H and Al, 0.5 Å deep: 537.19", "O bonded to H and 3 Al, 2.9 Å deep: 537.35", "Al bonded to 6 O, 2.8 Å deep: 79.67", "O bonded to 3 Al, 2.8 Å deep: 535.97", "O bonded to 3 Al, 2.8 Å deep: 536.76", "Al bonded to 4 O, 3.0 Å deep: 79.31", "O bonded to 2 Al, 2.5 Å deep: 535.84"], "structure": {"about": "In Å, with z along the outward normal. The atoms with lines are numbered, and the rest of the species and the slab's nearest atoms follow.", "cell_ang": [[14.947, 0.0, 0.0], [-0.473, 14.837, 0.0], [0.0, 0.0, 27.0]], "atoms": ["Si1 0.00 0.00 0.00", "N2 -0.37 -3.03 -1.78", "O3 0.10 1.61 0.23", "O4 -1.48 -0.50 -0.55", "C5 1.23 -0.59 -1.26", "C6 0.77 -3.11 -0.84", "C7 -2.63 -0.65 0.32", "C8 -3.34 0.67 0.51", "C9 1.80 -2.02 -1.12", "Al10 -0.35 -3.48 -3.74", "O 0.14 -0.68 1.48", "C 0.90 -0.14 2.55", "C 2.39 -0.34 2.34", "C 0.63 2.57 -0.68", "C -0.33 2.90 -1.79", "H -0.82 -2.12 -1.66", "H -1.08 -3.71 -1.48", "H 0.40 -3.01 0.19", "H 1.24 -4.09 -0.95", "H 2.52 -2.04 -0.29", "H 2.36 -2.28 -2.02", "H 0.77 -0.48 -2.25", "H 2.07 0.11 -1.27", "H -3.28 -1.39 -0.17", "H -2.30 -1.06 1.27", "H -3.68 1.08 -0.44", "H -2.68 1.40 0.99", "H -4.22 0.53 1.14", "H 0.57 -0.66 3.46", "H 0.67 0.92 2.67", "H 2.73 0.20 1.45", "H 2.62 -1.40 2.22", "H 2.95 0.04 3.20", "H 0.87 3.46 -0.10", "H 1.57 2.20 -1.10", "H -0.55 2.00 -2.38", "H 0.12 3.64 -2.46", "H -1.26 3.31 -1.40", "O -2.16 -3.20 -3.78", "O -0.44 -5.29 -3.21", "O 0.08 -1.70 -4.24", "H -2.57 -0.39 -2.16", "O 1.51 -3.74 -4.27", "O -0.82 -4.43 -5.63", "H -2.33 3.50 -3.28", "H 4.56 -1.70 -1.85", "H 3.37 3.62 -1.47", "H 0.36 -5.70 -2.83", "O -4.30 -3.04 -1.80", "O 3.18 -1.20 -4.27", "O -1.26 0.91 -4.66", "O -2.77 5.18 -2.46", "O 2.91 4.35 -1.86", "O 5.01 -2.28 -2.46", "Al 1.71 -2.08 -4.83", "O -3.25 -0.66 -2.80", "H -6.11 0.14 -1.57", "Al -2.65 -4.02 -5.34", "Al -1.01 -6.14 -4.73", "O 1.75 1.39 -4.35", "O -5.94 0.67 -2.34", "O -2.37 3.56 -4.25"]}, "run_times": ["the ground state of a slab in VASP, in PBEsol and then r²SCAN and then HSE06, with its answer to a field (259 atoms): 4,538 s on 16 vCPUs (Intel Xeon).", "a core hole of a slab in VASP, in PBEsol and then r²SCAN and then HSE06, 10 runs (259 atoms): 2,066 to 3,894 s each on 16 vCPUs (AMD EPYC, Intel Xeon)."]}